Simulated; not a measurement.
{"formula": "SrSb", "space_group": "P6_3/mmc", "property": "Bader charges", "method": {"name": "r²SCAN+rVV10, with Bader's analysis of the density", "program": "our DFT code", "known_error": "In our tests on over 100 crystals, our DFT code's and VASP's mean charges of an element differed by 0.01 e in the median, and by about 0.3 e at most, in perchlorates, where our DFT code's match a calculation with all the electrons."}, "notes": ["A Bader charge is not an oxidation state: in a salt it's usually smaller, and in an alloy it also counts how the atoms share the space.", "Our own script averages the atoms' charges, and gives any maximum of the density on a bond between two like atoms of a non-metal or metalloid to those atoms.", "Electrons between the atoms, as in an electride, count as an atom's unless the density has a maximum there.", "The values leave out spin–orbit coupling."], "values": {"mean_charges_e": {"Sr": 1.4, "Sb": -1.4}, "mean_basin_volumes_Å3": {"Sr": 22.0, "Sb": 51.6}}, "structure": {"cell": {"a": 5.107, "c": 6.515}, "sites": [["Sr", "2c", "1/3", "2/3", 0.25], ["Sb", "2a", 0, 0, 0]], "relaxed_in": "r²SCAN+rVV10", "starting_structure": "a calculated one from the Alexandria database"}, "ground_state": {"method": "r²SCAN+rVV10", "program": "our DFT code", "energy_above_hull_meV_per_atom": 18, "magnetic_order": "none"}, "notes_on_the_results": {"notes": ["The remaining notes are on the crystal's structure and ground state.", "The crystal lies 18 meV per atom above another structure of this formula, one built by analogy with a form of SrAs, in space group P-62m.", "Spin–orbit coupling takes the ground state's density of states at the Fermi level from 0.25 to 0.32 per eV per atom."]}, "run_times": {"this_property": ["Our DFT code, r²SCAN+rVV10 single point with Bader charges (4 atoms, 1,690 k-points): 17 s on 4 vCPUs (AMD EPYC)."]}}